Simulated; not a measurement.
{"formula": "Mg8In3Sn2", "space_group": "Cmmm", "property": "electric field gradients and quadrupole couplings", "method": {"name": "r²SCAN", "program": "dft", "known_error": "In our tests on 74 crystals, 83 quadrupole couplings of various elements lay typically 10% from the measured ones, and within 25% four times in five, though small ones can be far off."}, "notes": ["The gradients are for atoms at rest. Vzz is the tensor's principal value of largest size. A coupling is the size of eQVzz/h, for the isotope's tabulated quadrupole moment Q (Stone, IAEA, INDC(NDS)-0833, 2021). A site's number counts its element's sites in the structure's order.", "Spin–orbit coupling is left out, which can move the gradients at and beside In and Sn. In our tests it moved some heavy elements' by next to nothing, and Bi's in Bi₂Se₃ by over half."], "caution": "Some of these results are doubtful; see the notes after them.", "structure": {"cell": {"a": 9.685, "b": 14.138, "c": 4.77}, "sites": [["Mg", "4i", 0, 0.1199, 0], ["Mg", "4i", 0, 0.3642, 0], ["Mg", "8q", 0.2459, 0.1289, 0.5], ["In", "2c", 0.5, 0, 0.5], ["In", "4g", 0.2511, 0, 0], ["Sn", "4j", 0, 0.2456, 0.5]], "relaxed_in": "r²SCAN", "starting_structure": "a calculated one from the Alexandria database"}, "values": {"sites": {"Mg1": {"Vzz_1e21_V_per_m2": 0.08, "asymmetry": 0.07, "isotope": "25Mg", "quadrupole_coupling_size_MHz": 0.363, "highest_NQR_line_MHz": 0.109}, "Mg2": {"Vzz_1e21_V_per_m2": -0.6, "asymmetry": 0.7, "isotope": "25Mg", "quadrupole_coupling_size_MHz": 2.88, "highest_NQR_line_MHz": 0.801}, "Mg3": {"Vzz_1e21_V_per_m2": -0.53, "asymmetry": 0.03, "isotope": "25Mg", "quadrupole_coupling_size_MHz": 2.57, "highest_NQR_line_MHz": 0.77}, "In1": {"Vzz_1e21_V_per_m2": 6.96, "asymmetry": 0.43, "Vzz_axis": "along b", "isotope": "115In", "quadrupole_coupling_size_MHz": 130, "highest_NQR_line_MHz": 21.3}, "In2": {"Vzz_1e21_V_per_m2": -8.29, "asymmetry": 0.23, "Vzz_axis": "along b", "isotope": "115In", "quadrupole_coupling_size_MHz": 155, "highest_NQR_line_MHz": 25.7}, "Sn": {"Vzz_1e21_V_per_m2": 6.59, "asymmetry": 0.24}}}, "ground_state": {"method": "r²SCAN", "program": "dft", "energy_above_hull_meV_per_atom": 64, "magnetic_order": "none"}, "notes_on_the_results": {"notes": ["By Löwdin's projections, In1's p orbital along the axis of Vzz holds 0.81 electrons, and the two across it 0.86 each on average; In2's p orbital along the axis of Vzz holds 1.40 electrons, and the two across it 1.12 each on average. These counts move charge from anions to cations, so they compare only between sites with like neighbours, and to about 0.03 electron. In our tests such counts followed large changes of a gradient, but not always those of about 10%.", "At Mg1, Mg2, Mg3 and Sn, a coarser mesh of k-points may change the gradient by up to a quarter, or by 0.04 × 10²¹ V/m² where it is small."]}, "run_times": {"this_property": ["r²SCAN single point with electric field gradients, 2 runs (13 atoms): 10 s (288 k-points) and 17 s (600 k-points) on 16 vCPUs (AMD EPYC).", "r²SCAN single point (13 atoms, 288 k-points): 12 s on 16 vCPUs (AMD EPYC).", "Together these used 10 vCPU-minutes."]}}